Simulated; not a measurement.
{"formula": "BaNiZn3", "space_group": "Cmcm", "property": "plasma frequency and Fermi velocity", "method": {"name": "r²SCAN", "program": "The DFT code and BoltzTraP2 26.3.1", "known_error": "In our tests on 28 metals, its plasma frequencies missed the measured ones by 13% in the median and were mostly too high, most of all in the magnets Fe and FeSn, at 1.7 and 2.6 times the measured."}, "notes": ["BoltzTraP2 interpolated the bands from 1233 irreducible k-points. The sums over the Fermi surface are at 300 K, without spin–orbit coupling. The plasma frequency is Drude's, unscreened. All electrons are taken to have one mean free path λ, which isn't calculated. Correlations that make electrons heavier are left out."], "caution": "The crystal's structure or ground state is in some doubt; see the notes after the results.", "structure": {"cell": {"a": 6.577, "b": 11.478, "c": 5.184}, "sites": [["Ba", "4c", 0, 0.392, 0.25], ["Ni", "4a", 0, 0, 0], ["Zn", "4c", 0, 0.8095, 0.25], ["Zn", "8g", 0.1991, 0.1381, 0.25]], "relaxed_in": "r²SCAN", "starting_structure": "a calculated one from the Alexandria database"}, "values": {"plasma_frequency_eV": 3.55, "rms_fermi_velocity_1e5_m_per_s": 4.97, "resistivity_times_mean_free_path_1e-16_ohm_m2": 20.5, "lowest_plasma_frequency_eV": 2.89, "highest_plasma_frequency_eV": 4.06, "resistivity_times_mean_free_path_along_best_axis_1e-16_ohm_m2": 16.0, "resistivity_times_mean_free_path_along_worst_axis_1e-16_ohm_m2": 29.3}, "ground_state": {"method": "r²SCAN", "program": "dft", "energy_above_hull_meV_per_atom": 70, "magnetic_order": "none"}, "notes_on_the_results": {"notes": ["The plasma frequency is 4.06 eV along b, 3.60 along a and 2.89 along c, with a root mean square of 3.55. On their own k-mesh, these sums have 0.38 states per eV and atom at the Fermi level.", "The resistivity times λ is 16.0 × 10⁻¹⁶ Ω m² along b, 20.2 along a and 29.3 along c, with a harmonic mean of 20.5.", "The remaining notes are on the crystal's structure and ground state.", "Another structure of this formula, one from Alexandria in space group Pm-3m, lies 35 meV per atom below the crystal."]}, "run_times": {"this_property": ["r²SCAN single point with band energies, 7 runs (10 atoms, 252 k-points): from 9 s (bands at 72 k-points) to 30 s (bands at 320 k-points) on 16 vCPUs (AMD EPYC), summing to 2.1 min.", "BoltzTraP2, band interpolation and Boltzmann transport, 4 runs (10 atoms, 4 bands): from 3 s (72 irreducible k-points) to 8 s (1,233 irreducible k-points) on 4 vCPUs (Intel Xeon), summing to 18 s.", "Together these used 36 vCPU-minutes."]}}